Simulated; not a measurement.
{"formula": "RhPd7", "space_group": "Fm-3m", "property": "magnetic moments under pressure", "method": {"name": "r²SCAN, from cells of slightly less and more volume with the shape and atoms relaxed, at 0 K", "program": "dft", "known_error": "In our tests of r²SCAN on three strongly magnetic metals, the net moment's fall with pressure was within 12% of the measured one in two of them, but three times too small in YFe₂, and in 29 crystals whose d ln m/d ln V was 1 or more, another meta-GGA found no magnetic order in half, and typically differed by a factor of two in the rest."}, "notes": ["The remaining notes are on the crystal's structure and ground state.", "r²SCAN can give a metal moments that are too large, or that the real one lacks, and can choose the wrong order."], "caution": "Some of these results are doubtful; see the notes after them.", "structure": {"cell": {"a": 7.811}, "sites": [["Rh", "4a", 0, 0, 0], ["Pd", "4b", 0.5, 0.5, 0.5], ["Pd", "24d", 0, 0.25, 0.25]], "relaxed_in": "r²SCAN", "starting_structure": "a calculated one from the Alexandria database"}, "values": {"log_moment_slope_with_log_volume": null, "hydrostatic_bulk_modulus_GPa": 184}, "ground_state": {"method": "r²SCAN", "program": "dft", "energy_above_hull_meV_per_atom": 41, "magnetic_order": "ferromagnetic"}, "notes_on_the_results": {"notes": ["With 2% less and more volume (steps of 0.02 in ln V), and the shape and atoms relaxed, in the same magnetic order, the pressure changes by +3.84 and −3.50 GPa, which is a bulk modulus of 184 GPa.", "The integral of the spin density's size, which is 0.57 μB per atom, changes by −4.42% when squeezed and by +2.51% when stretched. Those make no single slope, as where the spin state changes. The squeezed side alone gives a d ln m/d ln V of 2.21 and the stretched side 1.25, and neither counts as a result.", "The remaining notes are on the crystal's structure and ground state.", "The ground state leaves out spin–orbit coupling, which is strong on Rh, and can change or remove the moments, and with them the order and any gap."]}, "run_times": {"this_property": ["r²SCAN relaxation in a fixed cell, 3 runs (8 atoms, 9×9×9 k-mesh, spin-polarised, 1 step): 7 to 11 s each on 16 vCPUs (AMD EPYC), summing to 27 s."]}}